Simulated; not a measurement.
{"formula": "MgFeGe2O6", "space_group": "P2_1/c", "property": "Bader charges", "method": {"name": "r²SCAN+U (U = 2.5 eV on Fe), with Bader's analysis of the density", "program": "our DFT code", "known_error": "In our tests on over 100 crystals, our DFT code's and VASP's mean charges of an element differed by 0.01 e in the median, and by about 0.3 e at most, in perchlorates, where our DFT code's match a calculation with all the electrons."}, "notes": ["Sites are numbered by element in the order of the structure's list, and are given only where an element's atoms differ by 0.05 e or more.", "A Bader charge is not an oxidation state: in a salt it's usually smaller, and in an alloy it also counts how the atoms share the space.", "Our own script averages the atoms' charges, and gives any maximum of the density on a bond between two like atoms of a non-metal or metalloid to those atoms.", "The remaining notes are on the crystal's structure and ground state.", "In our tests on oxides, the gap in r²SCAN with a U missed measured ones by 0.5 eV on average, and was about as often too wide as too narrow.", "r²SCAN+U can choose the wrong magnetic order, or give one to a crystal that really has none."], "values": {"mean_charges_e": {"Mg": 1.77, "Fe": 1.51, "Ge": 2.46, "O": -1.37}, "charges_of_unlike_sites_e": {"O1": -1.34, "O2": -1.39, "O3": -1.37, "O4": -1.37, "O5": -1.38, "O6": -1.35}, "mean_basin_volumes_Å3": {"Mg": 4.8, "Fe": 9.4, "Ge": 7.9, "O": 14.3}}, "structure": {"cell": {"a": 9.825, "b": 9.044, "c": 5.387, "beta": 104.83}, "sites": [["Mg", "4e", 0.2417, 0.0117, 0.4477], ["Fe", "4e", 0.2469, 0.6565, 0.4548], ["Ge", "4e", 0.0567, 0.1624, 0.8282], ["Ge", "4e", 0.456, 0.1565, 0.2569], ["O", "4e", 0.1104, 0.1769, 0.175], ["O", "4e", 0.1271, 0.6624, 0.7505], ["O", "4e", 0.1401, 0.0179, 0.7249], ["O", "4e", 0.362, 0.6535, 0.1698], ["O", "4e", 0.3681, 0.509, 0.6979], ["O", "4e", 0.3862, 0.2071, 0.5224]], "relaxed_in": "r²SCAN+U (U = 2.5 eV on Fe)", "starting_structure": "a calculated one from the Materials Project"}, "ground_state": {"method": "r²SCAN+U", "program": "our DFT code", "energy_above_hull_meV_per_atom": 18, "magnetic_order": "antiferromagnetic"}, "notes_on_the_results": {"notes": ["The remaining notes are on the crystal's structure and ground state.", "Another structure of this formula, one from the Materials Project in space group C2/c, lies 9 meV per atom below the crystal."]}, "run_times": {"this_property": ["Our DFT code, r²SCAN+U single point with Bader charges (40 atoms, 84 k-points, spin-polarised): 2.9 min on 16 vCPUs (Intel Xeon)."]}}